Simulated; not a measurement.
{"formula": "Eu2CuGe4O12", "space_group": "P-1", "property": "Bader charges", "method": {"name": "r²SCAN+U (U = 3 eV on Cu), with Bader's analysis of the density", "program": "our DFT code", "known_error": "In our tests on over 100 crystals, our DFT code's and VASP's mean charges of an element differed by 0.01 e in the median, and by about 0.3 e at most, in perchlorates, where our DFT code's match a calculation with all the electrons."}, "notes": ["Sites are numbered by element in the order of the structure's list, and are given only where an element's atoms differ by 0.05 e or more.", "A Bader charge is not an oxidation state: in a salt it's usually smaller, and in an alloy it also counts how the atoms share the space.", "Our own script averages the atoms' charges, and gives any maximum of the density on a bond between two like atoms of a non-metal or metalloid to those atoms.", "The remaining notes are on the crystal's structure and ground state.", "r²SCAN puts Eu's filled 4f levels too high, which narrows the gap of a compound of divalent Eu or closes it, and its volume can be 5% too small. It also binds trivalent Eu too weakly, by about 0.6 eV for each Eu atom beyond its usual error, in our test against measurement.", "Beside the open 4f shell of trivalent Ce, Eu or Yb, the gap in r²SCAN+U usually opens at the 4f levels, and was 4 to 8 times too narrow in our tests on five oxides.", "r²SCAN+U can choose the wrong magnetic order, or give one to a crystal that really has none."], "caution": "The crystal's structure or ground state is in some doubt; see the notes after the results.", "values": {"mean_charges_e": {"Eu": 2.18, "Cu": 1.29, "Ge": 2.49, "O": -1.3}, "charges_of_unlike_sites_e": {"O1": -1.31, "O2": -1.32, "O3": -1.27, "O4": -1.28, "O5": -1.28, "O6": -1.34}, "mean_basin_volumes_Å3": {"Eu": 15.3, "Cu": 10.7, "Ge": 7.9, "O": 15.5}}, "structure": {"cell": {"a": 4.889, "b": 7.329, "c": 8.123, "alpha": 66.18, "beta": 86.34, "gamma": 76.67}, "sites": [["Eu", "2i", 0.0445, 0.7712, 0.4482], ["Cu", "1a", 0, 0, 0], ["Ge", "2i", 0.4186, 0.3851, 0.7995], ["Ge", "2i", 0.4547, 0.1747, 0.2161], ["O", "2i", 0.2175, 0.4219, 0.6162], ["O", "2i", 0.2281, 0.0691, 0.3826], ["O", "2i", 0.2534, 0.7751, 0.1867], ["O", "2i", 0.2495, 0.9985, 0.8026], ["O", "2i", 0.259, 0.3066, 0.0093], ["O", "2i", 0.4292, 0.6493, 0.7208]], "relaxed_in": "r²SCAN+U (U = 3 eV on Cu)", "starting_structure": "a calculated one from the Alexandria database"}, "ground_state": {"method": "r²SCAN+U", "program": "our DFT code", "energy_above_hull_meV_per_atom": 29, "magnetic_order": "ferromagnetic", "kind_of_order_is_decided_in_this_method": false}, "notes_on_the_results": {"notes": ["The remaining notes are on the crystal's structure and ground state.", "Its Eu has a moment of about 6 μB, which marks it as trivalent, or nearly so. The real trivalent ion has no moment in its ground state, since its orbital moment, which is left out here, cancels its spin. r²SCAN+U also puts its one empty majority-spin 4f level at or just above the Fermi level, which closes any real gap or makes it far too narrow.", "The magnetic order is undecided, since the lowest states are too close to rank with confidence.", "The gap depends on the order: in r²SCAN+U and on the same k-points, another state, with opposed spins and no net moment, has a gap that is 0.14 eV wider."]}, "run_times": {"this_property": ["Our DFT code, r²SCAN+U single point with Bader charges (19 atoms, 160 k-points, spin-polarised): 3.9 min on 16 vCPUs (Intel Xeon)."]}}